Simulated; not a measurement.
{"formula": "Ca2PdPt3As4", "space_group": "P-4m2", "property": "orbital make-up of the electronic states", "method": {"name": "r²SCAN, with Löwdin's projections of the states", "program": "our DFT code", "known_error": "In our tests on 61 crystals, our DFT code and VASP agreed within 0.05 eV on a centre and 1 point on a share nine times in ten, but another choice of orbitals often changes a share by 10 to 60% of itself, and typically moves a centre by 0.1 eV, or by 0.3 for an early metal's d and 0.7 for a metal's p."}, "notes": ["Our DFT code projects the states on free atoms' orbitals, made orthogonal by Löwdin's method, and our own script averages over energy, so counts and shares are approximate.", "A shell's centre is the mean energy of the middle 80% of its filled states, over all its element's atoms, and its marks are the means around their 10% and 90% points. Its count includes its share of the bonds, so a formally empty shell has one too.", "Energies are from the Fermi level, and states are counted down to −12 eV, or −17 for As 4s and As 4p. A shell may have gaps between its marks, so its centre is a mean and needn't be a level. Weight in a distant band can pull a mark far out, and the centre too.", "Densities of states are of both spins, and are converged to about 5%, except beside narrow peaks and in dips. Those at the Fermi level are averaged over about 0.1 eV, so beside a steep edge they take in its tail.", "The rest of the states lies in shells that aren't named, such as most elements' outer s, or in no orbital, as between the atoms. Most metals' empty p shells aren't projected on, so their neighbours' counts and shares take in part of that weight.", "The empty d shell of Ca is projected on for the shares, and not for the counts.", "The d shell of Ca is wide enough to take in part of the neighbours' states, so its weight at the Fermi level can be too high.", "These states are calculated without spin–orbit coupling, which would split Pt 5d."], "values": {"filled_shells": {"Pd 4d": {"electrons_per_atom": 9.3, "centre_eV": -3.19, "lower_mark_eV": -5.1, "upper_mark_eV": -1.3}, "Pt 5d": {"electrons_per_atom": 9.0, "centre_eV": -3.84, "lower_mark_eV": -5.9, "upper_mark_eV": -1.5}, "As 4s": {"electrons_per_atom": 1.7, "centre_eV": -11.59, "lower_mark_eV": -13.2, "upper_mark_eV": -3.9}, "As 4p": {"electrons_per_atom": 3.7, "centre_eV": -4.23, "lower_mark_eV": -6.7, "upper_mark_eV": -0.7}}, "states_at_the_fermi_level_per_eV_per_atom": 0.5, "mean_states_per_eV_per_atom_in_ranges_from_the_fermi_level": {"−1.5 to 0 eV": 0.53, "−0.3 to 0 eV": 0.58, "0 to 0.3 eV": 0.37, "0 to 1.5 eV": 0.32}, "shares_at_the_fermi_level_percent": {"As 4p": 39, "Pt 5d": 24, "Ca 3d": 12, "Pd 4d": 11, "As 4s": 5, "the rest": 9}, "states_at_the_fermi_level_per_eV_per_atom_of_its_element": {"Ca 3d": 0.29, "Pd 4d": 0.53, "Pt 5d": 0.4, "As 4s": 0.065, "As 4p": 0.48}}, "structure": {"cell": {"a": 4.386, "c": 9.985}, "sites": [["Ca", "2g", 0, 0.5, 0.2477], ["Pd", "1a", 0, 0, 0], ["Pt", "1b", 0.5, 0.5, 0], ["Pt", "2g", 0, 0.5, 0.623], ["As", "1c", 0.5, 0.5, 0.5], ["As", "1d", 0, 0, 0.5], ["As", "2g", 0, 0.5, 0.8665]], "relaxed_in": "r²SCAN", "starting_structure": "a calculated one from the Alexandria database"}, "ground_state": {"method": "r²SCAN", "program": "our DFT code", "energy_above_hull_meV_per_atom": 98, "magnetic_order": "none"}, "notes_on_the_results": {"notes": ["Within 1.5 eV of the Fermi level the density of states, per eV and atom and averaged over about 0.1 eV, is highest (0.61) at −0.20 eV. Within 1.5 eV of the Fermi level it is lowest (0.25) at +0.40 eV."]}, "run_times": {"this_property": ["Our DFT code, r²SCAN single point with density of states, 2 runs (10 atoms, 256 k-points, 1,575-point k-mesh for the density of states): 37 to 48 s each on 16 vCPUs.", "Of these, the runs added for the analysis of the shells (methods run: r²SCAN) used 9.9 vCPU-minutes.", "Of these, the runs added for the analysis of the Fermi level (methods run: r²SCAN) used 13 vCPU-minutes.", "A calculation may also rest on runs that weren't added for it."]}}